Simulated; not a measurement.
{"material": "amorphous SiO₂/largely crystalline HfO₂ with an oxide layer of 75% Zr and 25% Sn", "family": "dipole layers between amorphous silica and largely crystalline hafnia", "design": {"dopant": "Zr", "codopant": "Sn", "share": 25}, "added_cations_1e14_per_cm2": {"Sn": 1.81, "Zr": 5.44}, "method": "Learned potentials made this structure. NEP89 quenched the two films, and PET-MAD relaxed them, and then, with every mass set to 25 u, melted the middle of the stack at 5000 K, held it at 3200 K for 4.5 ps, cooled it to 1400 K in 9 ps and then to 100 K, and relaxed it. r²SCAN at 500 eV (PAW, Γ point, dipole correction) then relaxed it for up to 12 steps, towards 0.12 eV/Å. Atoms tagged 0 stayed where the potentials put them, and those tagged 2 moved as one body. The undoped stacks' and crystalline oxides' values were calculated beforehand in the DFT code, with the same PAW files. A threshold shift is the vacuum step of a blank, which is the same stack with a layer of HfO₂, less this stack's.", "check_against_measurements": "This method missed its check: for six elements, differences between mean shifts were 0.32 V off, where 0.25 was allowed and predicting no change gives 0.44. That supports a large change's direction, and not its size. The other quantities are unchecked. No measured shift was compared for Sn. No measured shift was compared for Zr.", "limits": "There is no silicon channel, gate metal or fixed charge, and the layer was put at the interface by hand. The potentials have no explicit long-range electrostatics. PET-MAD's energies favour large dipoles more than r²SCAN's do, so it probably exaggerates differences between layers. The slab's free faces can set its gap. The melt's height is fixed by an assumed volume for each oxide, which the added thickness mostly repeats.", "note": "This is one small glass. Its step scatters from glass to glass by 0.6 to 1.2 V, depending on the layer, so only the mean of many is a prediction. A state's shares are as the DFT code divides it among the atoms, and another division would give other shares.", "zero_of_the_shifts": "The blank only adds HfO₂ to HfO₂, which should shift nothing, yet its vacuum step lies 0.26 ± 0.05 V from that of the stack with no layer, for an unknown cause. So the zero of these shifts is unsure by about that much, and those from the blank were mostly more negative than the measured ones. This layer's mean shift is negative from the blank and positive from the stack with no layer, so the calculation doesn't show which way it moves a threshold.", "threshold_shift_of_all_cells_V": {"mean": -0.15, "standard_error": 0.069, "cells": 124, "mean_from_the_stack_with_no_layer": 0.107}, "r2SCAN": {"vacuum_step_hafnia_less_silica_eV": -2.649, "slab_gap_eV": 2.4, "highest_filled_state_shares": {"O": 0.95, "Si": 0.05, "Hf": 0.0, "Zr": 0.0, "Sn": 0.0}, "lowest_empty_state_shares": {"O": 0.61, "Si": 0.0, "Hf": 0.38, "Zr": 0.01, "Sn": 0.0}, "threshold_shift_V": 1.099, "largest_force_left_eV_per_angstrom": 3.342, "dopants": {"Sn": {"effective_coordination_number": 4.36, "oxygen_bond_angstrom": 2.153, "share_of_its_oxygens_on_Si": 0.22, "share_of_its_oxygens_on_Hf": 0.67}, "Zr": {"effective_coordination_number": 5.27, "oxygen_bond_angstrom": 2.084, "share_of_its_oxygens_on_Si": 0.54, "share_of_its_oxygens_on_Hf": 0.57}}, "Si_O_Si_bridges": 40, "oxygens_on_one_Si": 17, "O_O_bonds": 1}, "structure_from_the_learned_potentials": {"cell_angstrom": [10.5, 10.5, 29.0], "elements": "O O Si O O O O O O O Si O O O Si Si O O Si Si O O Si Si O O Si O Si Si O Si Si Si Si Si O Si Si O Si O Si O O O O O Si O O O O O O Si O O O O O O O Si O O Si O O O O O Hf O O Hf O O O O O Hf Hf Hf O Hf O O O O Hf O O O Hf O O Hf Hf O O O O O O O Hf O O O Hf Hf Hf O O O O O O O O Hf O O O Hf Hf Hf O Hf O Hf O O Hf O O O O Hf Hf Hf O O O Zr Zr Zr Zr O O O O O O Sn O O O Zr Zr O O O O O Sn O", "tags": "010111010010110100001001011111000111000000000101000011110111110111111000211212212211112222212211112211211212211121122121221121121222211211221221111111111111111111111111", "positions_angstrom": [[8.918, 8.432, 8.289], [0.325, 9.28, 13.019], [9.775, 1.052, 7.055], [7.433, 9.934, 9.98], [9.556, 8.934, 10.88], [5.419, 0.698, 10.993], [4.837, 8.443, 7.887], [2.039, 5.372, 15.702], [6.283, 1.078, 8.503], [0.777, 1.049, 6.468], [5.719, 7.805, 12.99], [5.702, 6.305, 5.458], [0.376, 1.279, 14.443], [5.144, 6.559, 9.89], [7.134, 6.383, 6.331], [1.382, 0.571, 15.46], [3.78, 4.45, 5.203], [2.109, 9.531, 5.343], [1.842, 8.138, 6.184], [5.511, 2.351, 7.857], [8.909, 0.596, 12.606], [2.535, 3.349, 7.157], [4.111, 5.93, 5.854], [8.386, 3.663, 10.449], [6.579, 3.515, 7.634], [6.819, 8.678, 13.742], [0.294, 1.66, 9.888], [2.451, 2.794, 11.745], [9.985, 10.15, 11.898], [8.372, 8.625, 9.817], [4.159, 5.885, 7.478], [8.142, 3.76, 7.356], [2.794, 3.078, 8.726], [10.078, 4.996, 12.738], [2.295, 4.351, 11.345], [5.72, 3.069, 15.005], [8.94, 2.442, 6.756], [2.239, 0.499, 6.041], [9.228, 8.556, 6.698], [8.087, 7.658, 5.929], [5.133, 6.892, 8.321], [8.111, 5.044, 6.331], [3.501, 2.99, 5.892], [4.367, 2.756, 8.926], [4.866, 2.257, 6.383], [0.551, 0.514, 11.023], [2.849, 6.98, 5.535], [6.912, 4.634, 10.452], [3.508, 9.333, 8.216], [3.264, 0.193, 7.322], [6.653, 6.576, 7.873], [2.259, 8.384, 7.753], [7.652, 7.276, 10.305], [8.818, 4.504, 11.862], [0.895, 5.081, 11.763], [4.363, 9.988, 11.178], [0.204, 7.961, 6.241], [2.518, 4.38, 9.719], [7.552, 2.19, 10.551], [3.345, 5.182, 12.301], [5.06, 8.652, 11.746], [3.229, 10.376, 12.256], [8.663, 4.085, 8.867], [6.754, 0.898, 10.055], [3.578, 9.676, 9.776], [9.71, 7.578, 18.862], [6.534, 6.152, 10.727], [1.745, 1.955, 9.203], [1.565, 1.73, 16.632], [9.102, 10.183, 6.446], [2.8, 1.732, 5.11], [9.939, 0.973, 8.675], [10.359, 7.906, 23.463], [5.119, 10.355, 20.212], [1.193, 2.668, 19.746], [6.858, 2.658, 23.466], [1.712, 10.333, 20.291], [1.611, 3.952, 23.837], [3.358, 1.183, 22.076], [0.256, 7.094, 16.506], [10.357, 9.158, 21.88], [3.359, 2.657, 23.464], [6.778, 9.16, 19.657], [10.424, 9.183, 19.641], [1.583, 5.204, 20.274], [10.368, 4.158, 19.581], [8.609, 1.512, 23.89], [3.358, 6.434, 22.078], [6.86, 6.433, 22.077], [8.607, 9.201, 23.838], [8.609, 5.321, 22.365], [8.573, 9.985, 20.209], [10.36, 6.436, 22.074], [1.608, 1.51, 23.888], [3.339, 8.833, 15.276], [5.002, 4.533, 15.077], [6.566, 10.122, 17.89], [1.757, 1.159, 18.609], [3.359, 7.907, 23.465], [5.108, 1.511, 23.889], [3.502, 7.542, 16.77], [8.649, 5.105, 20.329], [10.358, 1.184, 22.077], [6.464, 4.839, 17.953], [9.552, 2.745, 16.117], [5.109, 6.761, 23.89], [7.924, 3.647, 16.791], [6.858, 9.156, 21.881], [10.358, 3.908, 21.883], [0.723, 4.656, 17.794], [8.604, 7.154, 17.262], [6.893, 9.409, 15.601], [6.86, 7.906, 23.464], [3.582, 2.434, 18.703], [2.524, 3.307, 14.418], [5.104, 3.952, 23.838], [8.605, 3.953, 23.84], [3.496, 5.463, 18.241], [6.859, 1.184, 22.078], [5.092, 4.902, 20.263], [8.611, 6.76, 23.89], [5.108, 0.071, 22.365], [4.973, 9.821, 15.605], [4.882, 7.858, 19.426], [3.358, 3.907, 21.88], [5.214, 1.191, 18.14], [6.954, 4.029, 19.751], [1.607, 0.071, 22.362], [8.664, 5.378, 16.479], [5.108, 5.321, 22.365], [5.108, 9.201, 23.838], [8.607, 0.072, 22.365], [6.858, 3.906, 21.882], [6.27, 2.237, 19.376], [3.366, 9.089, 19.708], [1.607, 9.202, 23.836], [10.26, 3.894, 13.94], [0.152, 0.042, 18.278], [3.359, 9.156, 21.88], [10.359, 2.657, 23.466], [3.248, 4.122, 19.713], [1.608, 5.322, 22.365], [1.607, 6.761, 23.89], [8.676, 3.29, 18.658], [2.066, 7.592, 14.05], [5.375, 6.61, 17.892], [3.258, 1.792, 13.246], [0.901, 3.623, 15.653], [3.451, 5.482, 14.264], [6.221, 6.43, 12.307], [5.098, 2.187, 13.816], [9.964, 6.46, 13.465], [8.819, 8.529, 15.782], [9.984, 2.872, 10.52], [5.794, 2.396, 16.532], [1.833, 6.448, 17.56], [2.847, 0.452, 14.765], [6.52, 7.479, 16.485], [7.198, 7.378, 18.848], [8.892, 1.855, 14.226], [10.488, 7.945, 14.728], [3.416, 10.417, 18.181], [7.861, 0.616, 15.258], [1.255, 9.49, 15.801], [7.33, 3.29, 14.752], [1.836, 7.938, 19.054], [1.868, 8.153, 12.011], [4.521, 7.408, 14.061]]}, "structure_after_r2SCAN": {"cell_angstrom": [10.5, 10.5, 29.0], "elements": "O O Si O O O O O O O Si O O O Si Si O O Si Si O O Si Si O O Si O Si Si O Si Si Si Si Si O Si Si O Si O Si O O O O O Si O O O O O O Si O O O O O O O Si O O Si O O O O O Hf O O Hf O O O O O Hf Hf Hf O Hf O O O O Hf O O O Hf O O Hf Hf O O O O O O O Hf O O O Hf Hf Hf O O O O O O O O Hf O O O Hf Hf Hf O Hf O Hf O O Hf O O O O Hf Hf Hf O O O Zr Zr Zr Zr O O O O O O Sn O O O Zr Zr O O O O O Sn O", "tags": "010111010010110100001001011111000111000000000101000011110111110111111000211212212211112222212211112211211212211121122121221121121222211211221221111111111111111111111111", "positions_angstrom": [[8.918, 8.432, 8.289], [0.45, 9.06, 12.926], [9.775, 1.052, 7.055], [7.491, 9.924, 9.999], [9.636, 8.776, 10.8], [5.441, 0.655, 10.996], [4.837, 8.443, 7.887], [1.955, 5.119, 15.4], [6.283, 1.078, 8.503], [0.777, 1.049, 6.468], [5.805, 7.774, 12.974], [5.702, 6.305, 5.458], [0.621, 1.037, 14.109], [5.12, 6.54, 9.894], [7.134, 6.383, 6.331], [1.53, 0.316, 15.198], [3.78, 4.45, 5.203], [2.109, 9.531, 5.343], [1.842, 8.138, 6.184], [5.511, 2.351, 7.857], [8.968, 0.327, 12.511], [2.535, 3.349, 7.157], [4.111, 5.93, 5.854], [8.365, 3.622, 10.436], [6.579, 3.515, 7.634], [6.924, 8.674, 13.667], [0.309, 1.607, 9.881], [2.501, 2.779, 11.738], [10.104, 9.946, 11.809], [8.382, 8.58, 9.795], [4.159, 5.885, 7.478], [8.142, 3.76, 7.356], [2.794, 3.078, 8.726], [10.142, 4.814, 12.654], [2.36, 4.337, 11.327], [5.797, 3.04, 14.783], [8.94, 2.442, 6.756], [2.239, 0.499, 6.041], [9.228, 8.556, 6.698], [8.087, 7.658, 5.929], [5.133, 6.892, 8.321], [8.111, 5.044, 6.331], [3.501, 2.99, 5.892], [4.367, 2.756, 8.926], [4.866, 2.257, 6.383], [0.601, 0.426, 10.98], [2.849, 6.98, 5.535], [6.901, 4.603, 10.426], [3.508, 9.333, 8.216], [3.264, 0.193, 7.322], [6.653, 6.576, 7.873], [2.259, 8.384, 7.753], [7.608, 7.267, 10.306], [8.816, 4.469, 11.827], [0.927, 4.999, 11.685], [4.412, 9.936, 11.142], [0.204, 7.961, 6.241], [2.572, 4.389, 9.718], [7.548, 2.16, 10.6], [3.358, 5.159, 12.371], [5.092, 8.611, 11.76], [3.212, 10.255, 12.179], [8.663, 4.085, 8.867], [6.77, 0.868, 10.043], [3.591, 9.642, 9.778], [9.456, 6.958, 18.767], [6.51, 6.122, 10.703], [1.753, 1.962, 9.234], [1.563, 1.328, 16.494], [9.102, 10.183, 6.446], [2.8, 1.732, 5.11], [9.939, 0.973, 8.675], [10.539, 7.084, 23.186], [5.22, 9.538, 19.919], [1.467, 1.926, 19.418], [7.039, 1.836, 23.189], [1.993, 9.54, 19.967], [1.792, 3.13, 23.56], [3.539, 0.361, 21.799], [0.352, 6.821, 16.494], [10.537, 8.336, 21.603], [3.539, 1.835, 23.187], [6.993, 8.642, 19.401], [10.626, 8.527, 19.476], [1.774, 4.39, 19.999], [10.506, 3.374, 19.36], [8.789, 0.691, 23.613], [3.539, 5.612, 21.801], [7.04, 5.611, 21.8], [8.787, 8.38, 23.561], [8.789, 4.499, 22.088], [8.78, 9.367, 19.989], [10.54, 5.614, 21.797], [1.788, 0.689, 23.611], [3.544, 8.734, 15.58], [5.141, 4.533, 15.227], [6.938, 9.601, 17.677], [1.921, 0.391, 18.283], [3.539, 7.085, 23.188], [5.289, 0.689, 23.612], [3.625, 6.829, 16.471], [8.828, 4.334, 20.053], [10.538, 0.362, 21.8], [6.728, 4.298, 17.784], [9.693, 2.245, 15.818], [5.29, 5.939, 23.613], [8.017, 2.964, 16.61], [7.038, 8.335, 21.604], [10.538, 3.086, 21.606], [0.778, 4.084, 17.544], [8.766, 6.519, 16.815], [7.256, 9.258, 15.536], [7.04, 7.084, 23.188], [3.784, 1.508, 18.384], [2.672, 2.946, 14.508], [5.285, 3.13, 23.561], [8.786, 3.131, 23.563], [3.553, 4.668, 17.931], [7.039, 0.362, 21.801], [5.218, 4.038, 19.983], [8.791, 5.939, 23.613], [5.289, -0.751, 22.088], [5.242, 9.812, 15.889], [5.298, 7.118, 18.895], [3.539, 3.085, 21.603], [5.326, 0.517, 17.422], [7.094, 3.231, 19.515], [1.788, -0.751, 22.085], [8.868, 4.704, 16.238], [5.289, 4.499, 22.088], [5.288, 8.379, 23.561], [8.788, -0.75, 22.088], [7.039, 3.084, 21.605], [6.482, 1.591, 18.692], [3.629, 8.256, 19.401], [1.787, 8.38, 23.559], [10.338, 3.568, 13.714], [0.228, -0.638, 18.117], [3.539, 8.334, 21.604], [10.539, 1.835, 23.189], [3.387, 3.264, 19.431], [1.788, 4.5, 22.088], [1.788, 5.939, 23.613], [8.905, 2.545, 18.392], [2.303, 7.48, 14.042], [5.362, 5.724, 17.354], [3.303, 1.672, 13.121], [0.968, 3.258, 15.477], [3.573, 5.572, 14.277], [6.219, 6.365, 12.307], [5.116, 2.338, 13.515], [10.095, 6.199, 13.523], [8.96, 8.132, 15.548], [9.967, 2.797, 10.538], [5.85, 2.113, 16.176], [1.887, 5.793, 17.355], [3.084, 0.185, 14.711], [6.732, 6.946, 16.518], [8.032, 6.883, 18.768], [9.038, 1.738, 13.914], [10.761, 7.693, 14.614], [3.494, 9.421, 17.636], [7.974, 0.487, 15.129], [1.391, 9.269, 15.696], [7.422, 3.1, 14.502], [1.875, 7.168, 18.897], [2.141, 8.128, 11.948], [4.723, 7.448, 14.178]]}, "run_times": ["melt and quench of 2 cells with the learned potential PET-MAD, 64 runs (168 atoms): 4,384 to 7,392 s each on 4 vCPUs (AMD EPYC).", "r²SCAN relaxation, 128 runs (168 atoms): 112 to 1,447 s each on 16 vCPUs (AMD EPYC, Intel Xeon).", "HSE06 single point, 4 runs (168 atoms): 461 to 690 s each on 16 vCPUs (AMD EPYC, Intel Xeon)."]}